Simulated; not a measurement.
{"formula": "TiCrGeC", "space_group": "P-3m1", "property": "magnetic ordering temperature, exchange couplings and magnons", "method": {"name": "r²SCAN linear response, with a classical Monte Carlo", "program": "The DFT code and UppASD 6.0.2"}, "notes": ["The spins are turned slightly, with all the electrons free to relax, and the energy is mapped on E = −Σ J e·e over pairs of unit vectors, so a positive J favours parallel spins.", "The Curie–Weiss temperature is much rougher than an ordering temperature, and can have the wrong sign where couplings compete.", "A coupling's neighbours are the number of such pairs that an atom of its first site has, on average.", "The remaining notes are on the crystal's structure and ground state.", "r²SCAN puts the magnetic metals Cr, Fe and Co too low in energy beside many of their compounds, so one that has been made can seem unstable, most of all where that element is among its competing phases.", "r²SCAN can give a metal moments that are too large, or that the real one lacks, and can choose the wrong order."], "caution": "Some of these results are doubtful; see the notes after them.", "structure": {"cell": {"a": 3.059, "c": 12.531}, "sites": [["Ti", "2d", "1/3", "2/3", 0.0928], ["Cr", "2d", "1/3", "2/3", 0.4197], ["Ge", "2d", "1/3", "2/3", 0.7417], ["C", "1a", 0, 0, 0], ["C", "1b", 0, 0, 0.5]], "relaxed_in": "r²SCAN", "starting_structure": "a calculated one, made by putting other elements into a structure from the Materials Project or the Crystallography Open Database and relaxing it with the learned potential PET-OMat"}, "values": {"neel_temperature_K": 683, "mean_field_temperature_K": 1060, "curie_weiss_temperature_K": 273, "model_keeps_the_order": true, "magnon_bandwidth_meV": 396, "fastest_magnon_speed_km_per_s": 38, "mean_spins_with_what_they_induce_μB": {"Cr": 2.29}, "chief_couplings": [{"pair": "Cr–Cr", "distance_Å": 2.68, "neighbours": 3, "spins": "opposed", "J_meV": -12.3}, {"pair": "Cr–Cr", "distance_Å": 3.06, "neighbours": 6, "spins": "parallel", "J_meV": 39.5}, {"pair": "Cr–Cr", "distance_Å": 4.07, "neighbours": 3, "spins": "opposed", "J_meV": -5.7}, {"pair": "Cr–Cr", "distance_Å": 5.09, "neighbours": 6, "spins": "opposed", "J_meV": -2.9}, {"pair": "Cr–Cr", "distance_Å": 5.3, "neighbours": 6, "spins": "parallel", "J_meV": 4.7}, {"pair": "Cr–Cr", "distance_Å": 6.12, "neighbours": 6, "spins": "parallel", "J_meV": -14.2}, {"pair": "Cr–Cr", "distance_Å": 9.56, "neighbours": 6, "spins": "opposed", "J_meV": -3.0}, {"pair": "Cr–Cr", "distance_Å": 10.67, "neighbours": 3, "spins": "opposed", "J_meV": -1.6}]}, "ground_state": {"method": "r²SCAN", "program": "dft", "energy_above_hull_meV_per_atom": 28, "magnetic_order": "antiferromagnetic"}, "notes_on_the_results": {"notes": ["In this calculation it is a metal.", "All of one atom's couplings add up to: Cr +273 meV. In such a sum each counts as positive where it favours this order. The model fades them out between 12 and 24 Å, and each sum is of the faded ones, though the chief couplings are given whole. In the model, parallel spins lie 101 meV per spin above this order, with the structure held.", "In the model this order is stable against every small turn, so no spiral, canting or other order lies lower.", "Couplings that oppose this order cancel 33% of those that favour it. The Monte Carlo's figure is sensitive to errors in that share.", "The magnons are from linear spin-wave theory without anisotropy. The higher magnons would be broadened by the electrons' spin flips.", "The response is on a k-mesh of 972 points, with a smearing of 0.1 eV.", "A metal's distant couplings converge slowly. In our test on 142 metals of up to 16 atoms, by the force theorem, a k-mesh 1.5 times as fine, with the couplings faded out by 36 Å, changed the mean-field temperature by a median 1%. It changed those stiffnesses and magnon speeds that we would give as values by a median 3%, and one in ten by over 14%, and it reversed the order's stability against small turns in 9 of the metals."]}, "run_times": {"this_property": ["r²SCAN single point (8 atoms, 225 k-points, spin-polarised, light settings): 11 s on 4 vCPUs (AMD EPYC).", "r²SCAN single point with exchange couplings (8 atoms, 972 k-points, spin-polarised): 4.5 min on 8 vCPUs (Intel Xeon).", "UppASD, classical Heisenberg Monte Carlo temperature scan with the model's ground state and spin waves (2 spins and 1,112 couplings per cell, supercells of some thousands of spins): 4.6 min on 4 vCPUs (AMD EPYC).", "Together these used 55 vCPU-minutes."]}}